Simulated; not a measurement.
{"material": "amorphous Ge₁₅P₁₂Se₇₃", "nominal_atomic_percent": {"Ge": 15.0, "P": 12.0, "Se": 73.0}, "how_its_cells_were_made": "A learned potential (a NEP) cooled 6 melts of about 100 atoms (starting temperature 1200 K) at 0.7 K/ps, under 0.3 GPa, and another, PET-MAD, annealed them. VASP, in r²SCAN+rVV10 without spin, then relaxed each glass's atoms and volume at 0 K. The melts were cooled under a load, which was chosen to bring six trial glasses near their measured densities. So fast a quench leaves more disorder than a real glass has, and the composition may really crystallise or unmix.", "cell": "Number 4 of 6. One cell's values scatter about the glass's.", "atoms_in_the_cell": {"Ge": 15, "P": 12, "Se": 73}, "structure": {"method": "A learned potential's quench, last relaxed in r²SCAN+rVV10 by our DFT code.", "cubic_cell_side_angstrom": 14.273, "positions_angstrom": {"Ge": [[9.97, 10.45, 0.28], [2.35, 1.98, 13.21], [8.9, 3.65, 7.6], [10.82, 13.14, 13.3], [6.48, 9.71, 0.34], [5.57, 6.21, 9.92], [2.67, 8.15, 9.66], [1.56, 0.19, 10.28], [4.4, 11.18, 2.83], [13.98, 5.26, 3.95], [11.95, 5.02, 7.17], [7.1, 2.41, 0.17], [13.87, 7.97, 11.27], [0.05, 13.48, 0.24], [1.2, 5.73, 7.09]], "P": [[12.93, 5.48, 12.96], [7.35, 6.81, 3.11], [10.57, 10.06, 7.37], [10.41, 12.13, 8.29], [8.49, 11.81, 9.45], [0.33, 1.14, 6.45], [3.57, 9.76, 13.65], [9.55, 13.21, 6.5], [2.2, 2.21, 7.21], [0.53, 13.25, 7.02], [6.63, 4.46, 12.22], [10.14, 4.57, 13.91]], "Se": [[4.6, 4.48, 11.28], [13.41, 6.85, 7.48], [5.35, 5.24, 7.75], [13.68, 9.65, 9.63], [11.31, 9.89, 2.15], [6.72, 10.98, 2.34], [6.74, 12.22, 8.06], [12.69, 10.3, 6.37], [11.53, 6.24, 0.39], [9.64, 6.71, 3.22], [10.92, 0.78, 6.5], [5.83, 1.86, 4.95], [2.19, 3.88, 1.95], [13.86, 8.77, 13.55], [8.16, 10.05, 10.5], [11.13, 8.82, 9.11], [7.58, 14.22, 7.13], [0.53, 12.01, 12.66], [8.52, 8.65, 14.08], [8.26, 13.73, 10.7], [13.96, 13.54, 9.17], [6.09, 0.18, 3.28], [4.11, 13.26, 3.95], [1.22, 3.81, 8.54], [2.52, 13.03, 11.95], [13.43, 0.43, 3.27], [9.43, 12.14, 4.7], [10.18, 3.64, 1.74], [1.88, 10.28, 10.01], [2.16, 12.03, 6.58], [3.25, 0.91, 8.73], [10.04, 2.94, 9.52], [4.97, 10.01, 6.16], [12.07, 6.45, 11.09], [2.62, 4.24, 13.98], [1.55, 6.58, 11.03], [1.16, 7.36, 0.43], [9.78, 9.06, 3.69], [4.53, 1.35, 12.38], [8.93, 12.61, 0.37], [10.39, 0.13, 11.34], [6.6, 4.77, 0.23], [7.22, 4.47, 3.16], [9.32, 2.27, 5.66], [7.72, 5.98, 11.0], [1.89, 5.18, 4.89], [0.7, 2.05, 11.51], [14.09, 3.99, 1.96], [12.33, 3.98, 5.04], [1.86, 0.61, 0.8], [12.86, 12.57, 5.88], [11.82, 3.49, 12.78], [5.41, 10.97, 12.92], [8.9, 1.64, 1.49], [3.79, 9.39, 4.28], [2.85, 7.39, 7.39], [6.6, 3.3, 8.21], [5.28, 0.9, 0.36], [7.17, 9.09, 5.92], [12.26, 3.22, 8.75], [14.0, 12.57, 2.46], [4.96, 8.42, 10.29], [1.13, 1.16, 4.32], [4.76, 8.09, 0.45], [0.92, 8.36, 2.5], [13.27, 7.49, 3.58], [7.78, 2.54, 12.12], [9.72, 5.85, 7.25], [12.33, 0.47, 14.17], [2.77, 11.07, 1.1], [6.75, 6.88, 5.34], [11.55, 10.93, 12.82], [5.04, 3.84, 4.03]]}}, "density": {"method": "The volume that VASP's r²SCAN+rVV10 gave after the learned potential's quench.", "known_error": "It was about 4% under the measured density in 32 chalcogenide glasses and films.", "g_per_cm3": 4.13}, "thermal_conductivity": {"method": "Calculated by the harmonic theory of Allen and Feldman, in r²SCAN+rVV10 without spin, by our plane-wave PAW DFT code. That relaxed the cell's atoms again at its volume, to 0.003 eV/Å, and found its force constants by perturbation theory, at 300 eV and Γ. They were interpolated to 4×4×4 wavevectors, with the long-ranged forces of the Born charges. A mode's diffusivity sums its couplings to the others by the heat flux, and we gave that sum's delta function a Gaussian's standard deviation of 0.4 meV, which is four spacings of the lower half of the modes. The modes have Bose–Einstein statistics, and the structure is frozen at every temperature. Anharmonicity, the long free paths of sound waves, any electrons' heat and a film's interfaces are left out.", "known_error": "It usually reads low, and it failed its check on changes. For about 35 chalcogenide glasses and films at room temperature, it gave a median of about 0.75 of the measured value, and 0.6 to 1.15 for eight in ten. Most bulk selenides read about 0.7, as did Ge₂Sb₂Te₅, the best-measured film, while one laboratory's films and two Te-rich glasses mostly read high. It followed the changes among bulk Ge–Ga–Se glasses, but among like tellurides it did worse than assuming none. Other temperatures are unchecked, and many such glasses soften or crystallise below 600 K.", "at_300_k_w_per_m_k": 0.143, "along_x_y_and_z_at_300_k_w_per_m_k": [0.132, 0.139, 0.156], "by_temperature_w_per_m_k": {"100 K": 0.13, "150 K": 0.137, "200 K": 0.14, "250 K": 0.142, "300 K": 0.143, "400 K": 0.144, "500 K": 0.144, "600 K": 0.144}}, "dielectric_response": {"method": "Perturbation theory in r²SCAN+rVV10 by our DFT code, on one shifted k-point, with the ions' part from the harmonic modes at Γ. One soft mode can dominate that part in a cell.", "known_error": "These weren't checked against measurements, and defect levels in a quenched cell's gap can inflate them. In 99 chalcogenide cells the electronic constant was a median 6% above that of a method in VASP, and the static one 9%.", "electronic_dielectric_constant": 7.18, "static_dielectric_constant": 9.61, "mean_born_charges_e": {"Ge": 2.44, "P": 1.16, "Se": -0.69}}, "run_times": ["r²SCAN+rVV10 relaxation, perturbation theory with a field and Allen–Feldman sums in our DFT code (100 atoms): 967 s on 16 vCPUs (AMD EPYC)."]}